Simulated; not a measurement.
{"title": "On SrF₂(111), one Sr atom takes 2 CH₃COO in exchange for the surface's halide", "sort": "ligand exchange", "process": "A model of a step in thermal atomic layer etching. Materials and reagents are varied systematically, so this pair needn't be a known or workable etch.", "surface": "SrF₂(111). The reacting atom is one of the top Sr atoms, chosen for its low coordination. It starts with 7 F as neighbours, of which no F is terminal.", "notation": "Each energy is that of its equation's right side less the left, so it's negative where energy is released. What isn't in square brackets is a gas.", "series": [{"series": "On fluorides and fluorinated surfaces, a metal atom takes 2 CH₃COO in exchange for the surface's halide", "what_changes": "the surface", "here": "SrF₂(111)"}, {"series": "On the (111) face of a fluorite difluoride, a metal atom takes 2 CH₃COO in exchange for the surface's halide", "what_changes": "the compound", "here": "SrF₂"}, {"series": "On SrF₂(111), one Sr atom takes 2 of an anionic ligand in exchange for the surface's halide", "what_changes": "the ligand", "here": "CH₃COO"}, {"series": "On SrF₂(111), one Sr atom takes one CH₃COO after another", "what_changes": "their number", "here": 2}, {"series": "On fluorides and fluorinated surfaces, a metal atom takes as many CH₃COO as its valence", "what_changes": "the surface", "here": "SrF₂(111)"}], "method": {"slab": "The slab was cut from the crystal, at r²SCAN+rVV10's lattice, as a stoichiometric and nonpolar one whose ending the learned potential PET-MAD chose. Both its sides were relaxed in r²SCAN+rVV10 before its lowest atoms were held. For this record DFT relaxed all but the 18 held atoms of the slab's 81 (Sr₂₇F₅₄), in a periodic cell of 12.23 by 12.23 Å at 60° (1.29 nm²) that is 27.5 Å high.", "dft": "Plane-wave PAW DFT in our DFT code, with a cutoff of 570 eV (around which the plane waves fade out), the Γ point alone, Gaussian smearing of 0.02 eV and a dipole correction. Each gas is one molecule in a box, at the same cutoff. Structures were converged on r²SCAN+rVV10's own forces, to 0.03 eV/Å unless a doubt says otherwise, by our optimiser, in which a learned potential only chooses the next point. Each energy is then a single point with a search for lower electronic states, magnetic ones included. The values in HSE06-D3(BJ), rev-vdW-DF2, RPBE and ωB97M-V are such single points on r²SCAN+rVV10's structures, and not those methods' own minima or saddles. RPBE has no dispersion term, so can put a state that dispersion binds, as it does a large adsorbed molecule, far too high.", "search": "Each changed surface was searched with the potential PET-MAD-S 1.6, learned from r²SCAN without spin, with D3(BJ) added, in 144 to 480 relaxations from random starts, short hot dynamics, ligands placed anew and hops of anions. Only forms in which every ligand is whole and bonded to the reacting atom, and no other metal atom has moved by over 1.6 Å, were counted. Those counts include a deeper search, from new starts and with more moves of anions, for the surface with 2 CH₃COO on its Sr atom and 2 F fewer and the surface without its Sr atom and 2 F. The vacancy was also searched without the limit on moves, which gained 0.1 eV at most. Molecules' shapes and spins were searched with the learned potential OrbMol-v2. DFT relaxed the lowest one or few of each, and its own lowest is given. A lower form may exist.", "crystal": "The bulk crystal is SrF₂ in the space group Fm-3m, relaxed in r²SCAN+rVV10, with a 6×6×6 mesh of k-points."}, "known_errors": ["This sort missed our check against the temperatures at which chlorosilanes and TiCl₄ begin to etch fluoride powders, which tests only an order. Over 17 cases, the energy of an atom's whole removal from one flat face in r²SCAN+rVV10 put 28 of 38 like pairs (74%) in the measured order, where the mark was 75% and chance gives 50%. Those cases rest on seven slabs, and no other ligand or sort of surface was tested.", "A search with twice the effort and another seed led DFT to a form of one of the changed surfaces over 0.1 eV lower in 11 of 46 repeated cases (by up to 1.33 eV). Those repeats were made without any deeper search. On halides, slabs with 1.5 to 2.1 times the atoms changed 12 cases' energies by 0.076 eV on average (2.1% of their mean size), and by at most 0.22. VASP, on the same structures and where it found the same total moments, changed 26 cases' energies by 0.035 eV on average (1.3% of their mean size), and by at most 0.18. A finer k-mesh changed 24 cases' energies by 0.007 eV on average (0.2% of their mean size), and by at most 0.08.", "With two or more ligands on the atom, one search alone can miss a far lower form. ", "Molecules and crystals passed our check of the changes between like cases, against measured or tabulated enthalpies, which include the vibrations that these energies lack. r²SCAN+rVV10's mean errors, with their shares of the enthalpies' mean size, were 0.17 eV (5%) for 19 sublimations of halides, 0.10 eV (9%) for 13 gaseous dimers and adducts, 0.31 eV (33%) for 9 gas reactions that each exchange two to four F for Cl (half of it from InF₃ alone) and 0.33 eV (35%) for 4 reactions that form gaseous acetylacetonates. In the first two groups its values mostly lie above the enthalpies. On r²SCAN+rVV10's structures the four shares were 4, 8, 50 and 52% in HSE06-D3(BJ); 11, 10, 39 and 46% in rev-vdW-DF2; 43, 42, 41 and 53% in RPBE; 4, 5, 35 and 24% in ωB97M-V.", "Energies are electronic ones, extrapolated to no smearing, with no zero-point, thermal or entropy terms and no spin–orbit coupling. They hold for this slab and coverage, and the slab's size wasn't varied for this case.", "These are differences between minima. No barrier was calculated, nor any decomposition of the ligands, and each gas is the one written molecule, though some would condense or form larger ones."], "values": [{"quantity": "energy to take up the last ligand from its acid", "definition": "[the surface with 1 CH₃COO on its Sr atom and 1 F fewer] + CH₃COOH → [the surface with 2 CH₃COO on its Sr atom and 2 F fewer] + HF", "eV": {"r²SCAN+rVV10": 0.08, "HSE06-D3(BJ)": 0.02, "rev-vdW-DF2": 0.14, "RPBE": 0.61, "ωB97M-V": 0.04}, "agreement": "The 4 methods with dispersion agree on the sign, and span 0.12 eV. RPBE, without dispersion, has the same sign as r²SCAN+rVV10."}, {"quantity": "energy for the atom to leave with its ligands", "definition": "[the surface with 2 CH₃COO on its Sr atom and 2 F fewer] → [the surface without its Sr atom and 2 F] + Sr(CH₃COO)₂", "eV": {"r²SCAN+rVV10": 5.76, "HSE06-D3(BJ)": 5.76, "rev-vdW-DF2": 5.24, "RPBE": 3.5, "ωB97M-V": 5.85}, "agreement": "The 4 methods with dispersion agree on the sign, and span 0.61 eV, or 11% of r²SCAN+rVV10's value. RPBE, without dispersion, has the same sign as r²SCAN+rVV10."}, {"quantity": "energy for the atom to leave as its plain halide", "definition": "[the starting surface] → [the surface without its Sr atom and 2 F] + SrF₂", "eV": {"r²SCAN+rVV10": 6.8, "HSE06-D3(BJ)": 6.65, "rev-vdW-DF2": 6.22, "RPBE": 5.05, "ωB97M-V": 6.88}, "agreement": "The 4 methods with dispersion agree on the sign, and span 0.66 eV, or 10% of r²SCAN+rVV10's value. RPBE, without dispersion, has the same sign as r²SCAN+rVV10."}, {"quantity": "energy of the whole removal from this site", "definition": "[the starting surface] + 2 CH₃COOH → [the surface without its Sr atom and 2 F] + Sr(CH₃COO)₂ + 2 HF", "eV": {"r²SCAN+rVV10": 6.05, "HSE06-D3(BJ)": 5.87, "rev-vdW-DF2": 5.61, "RPBE": 4.6, "ωB97M-V": 6.06}, "agreement": "The 4 methods with dispersion agree on the sign, and span 0.45 eV, or 7% of r²SCAN+rVV10's value. RPBE, without dispersion, has the same sign as r²SCAN+rVV10."}, {"quantity": "energy of the whole removal from the bulk crystal", "definition": "[one Sr atom's share of the bulk crystal] + 2 CH₃COOH → Sr(CH₃COO)₂ + 2 HF", "eV": {"r²SCAN+rVV10": 3.89, "HSE06-D3(BJ)": 3.8, "rev-vdW-DF2": 3.59, "RPBE": 2.84, "ωB97M-V": 3.82}, "agreement": "The 4 methods with dispersion agree on the sign, and span 0.30 eV, or 8% of r²SCAN+rVV10's value. RPBE, without dispersion, has the same sign as r²SCAN+rVV10."}], "states": {"about": "All of these are r²SCAN+rVV10's, unless a key names another method. An atom's number is its place in the cell, and a bonded neighbour is any atom within about 1.3 times the sum of the covalent radii. A slab's gap and edges are those of the whole thin slab at its k-points, surface states and underside included, so they aren't the material's own. Where a molecule has no bound empty level, its LUMO is a state of its box. The dipole is the whole cell's, and is positive where its positive end is on top. Numbers differ from state to state. Positions are those of the reacting atom, its ligands and their bonded neighbours, or of the atoms around a vacancy, with the vacuum along +z.", "each": [{"state": "the starting surface", "formula": "Sr₂₇F₅₄", "bonded_neighbours_Å": {"Sr21": "F45 2.47, F70 2.49, F71 2.49, F65 2.49, F43 2.50, F63 2.50, F44 2.50"}, "bonds_that_tie_it_to_the_surface_Å": {"Sr21": [2.47, 2.49, 2.49, 2.49, 2.5, 2.5, 2.5]}, "bader_charges_e": {"Sr21": 1.72}, "gap_eV": {"r²SCAN+rVV10": 7.2, "HSE06-D3(BJ)": 8.32}, "band_edges_from_the_vacuum_eV": {"r²SCAN+rVV10": {"highest_filled": -8.15, "lowest_empty": -0.95}, "HSE06-D3(BJ)": {"highest_filled": -9.22, "lowest_empty": -0.9}}, "dipole_e_Å": 0.0, "positions_Å": "Sr21 10.19 3.53 13.45; F43 10.19 1.17 12.61; F44 12.23 4.70 12.61; F45 10.19 3.53 10.98; F63 8.15 4.70 12.61; F65 12.23 2.35 14.26; F70 10.19 5.88 14.25; F71 8.15 2.35 14.26"}, {"state": "the surface with 1 CH₃COO on its Sr atom and 1 F fewer", "formula": "Sr₂₇C₂H₃O₂F₅₃", "other_starts_relaxed_by_dft_lie_higher_by_eV": [0.0, 0.0, 0.0], "bonded_neighbours_Å": {"Sr21": "F62 2.46, F69 2.46, F44 2.46, F70 2.48, F64 2.48, F43 2.49, O84 2.59"}, "bonds_that_tie_it_to_the_surface_Å": {"Sr21": [2.46, 2.46, 2.46, 2.48, 2.48, 2.49]}, "ligands'_bonds_to_metal_atoms_Å": ["CH₃COO: O81–Sr27 2.56, C82–Sr27 3.12, O84–Sr21 2.59, O84–Sr25 2.59, O84–Sr27 2.95"], "rise_from_its_starting_place_Å": -0.02, "bader_charges_e": {"Sr21": 1.72, "O81": -1.28, "O84": -1.35, "sum over the ligands": -0.86}, "gap_eV": {"r²SCAN+rVV10": 5.48, "HSE06-D3(BJ)": 6.48}, "dipole_e_Å": -0.06}, {"state": "the surface with 2 CH₃COO on its Sr atom and 2 F fewer", "formula": "Sr₂₇C₄H₆O₄F₅₂", "other_starts_relaxed_by_dft_lie_higher_by_eV": [0.09, 0.1, 0.1], "bonded_neighbours_Å": {"Sr21": "F69 2.43, F43 2.46, F68 2.47, F44 2.51, F45 2.52, O83 2.55, O87 2.62, O80 2.91, C81 3.03"}, "bonds_that_tie_it_to_the_surface_Å": {"Sr21": [2.43, 2.46, 2.47, 2.51, 2.52]}, "ligands'_bonds_to_metal_atoms_Å": ["CH₃COO: O80–Sr20 2.60, O80–Sr21 2.91, O80–Sr22 2.57, C81–Sr21 3.03, O83–Sr21 2.55", "CH₃COO: O87–Sr21 2.62, O87–Sr25 2.85, O87–Sr27 2.52, C88–Sr25 3.06, O90–Sr25 2.56"], "rise_from_its_starting_place_Å": 0.05, "bader_charges_e": {"Sr21": 1.71, "O80": -1.34, "O83": -1.28, "O87": -1.35, "O90": -1.28, "sum over the ligands": -1.7}, "gap_eV": {"r²SCAN+rVV10": 5.37, "HSE06-D3(BJ)": 6.34}, "band_edges_from_the_vacuum_eV": {"r²SCAN+rVV10": {"highest_filled": -6.47, "lowest_empty": -1.11}, "HSE06-D3(BJ)": {"highest_filled": -7.4, "lowest_empty": -1.06}}, "dipole_e_Å": -0.15, "positions_Å": "Sr20 8.14 7.08 13.45; Sr21 10.12 3.44 13.50; Sr22 12.29 7.12 13.42; Sr25 14.31 3.59 13.54; Sr27 12.22 -0.07 13.42; F43 10.22 1.16 12.60; F44 12.16 4.68 12.71; F45 10.18 3.51 10.97; F68 8.20 4.73 12.64; F69 8.09 2.29 14.19; O80 10.25 6.12 14.63; C81 10.49 5.47 15.72; C82 11.35 6.14 16.76; O83 10.10 4.30 15.89; H84 12.38 5.83 16.57; H85 11.28 7.22 16.70; H86 11.09 5.79 17.75; O87 12.10 2.15 14.62; C88 12.53 2.52 15.78; C89 11.93 1.84 16.98; O90 13.39 3.40 15.92; H91 10.89 2.17 17.07; H92 11.92 0.75 16.84; H93 12.47 2.10 17.89"}, {"state": "CH₃COOH", "formula": "C₂H₄O₂", "bonded_neighbours_Å": {"H1": "O2 0.97"}, "bader_charges_e": {"H1": 0.59, "O5": -1.23}}, {"state": "HF", "formula": "HF", "bonded_neighbours_Å": {"H1": "F2 0.92"}, "bader_charges_e": {"H1": 0.72, "F2": -0.72}}, {"state": "the surface without its Sr atom and 2 F", "formula": "Sr₂₆F₅₂", "other_starts_relaxed_by_dft_lie_higher_by_eV": [0.28, 0.48], "bonded_neighbours_Å": {"F62": "Sr20 2.35, Sr19 2.44, Sr18 2.46", "F42": "Sr26 2.36, Sr23 2.44, Sr8 2.46", "F43": "Sr21 2.41, Sr24 2.41, Sr9 2.51", "F44": "Sr9 2.38, Sr18 2.38, Sr8 2.38", "F68": "Sr19 2.34, Sr23 2.34", "Sr20": "F62 2.35, F50 2.39, F51 2.41, F69 2.43, F52 2.46, F65 2.49", "Sr26": "F42 2.36, F50 2.38, F53 2.41, F63 2.43, F56 2.46, F65 2.48", "Sr24": "F58 2.36, F61 2.40, F43 2.41, F67 2.44, F56 2.46, F64 2.47"}, "gap_eV": {"r²SCAN+rVV10": 5.98, "HSE06-D3(BJ)": 7.01}, "dipole_e_Å": 0.24, "positions_Å": "Sr20 8.00 7.05 13.36; Sr24 8.29 14.25 13.37; Sr26 6.03 10.44 13.36; F42 4.12 11.61 12.62; F43 6.28 15.40 12.67; F44 10.20 3.54 10.73; F62 8.04 4.81 12.62; F68 7.66 2.07 14.63"}, {"state": "Sr(CH₃COO)₂", "formula": "SrC₄H₆O₄", "bonded_neighbours_Å": {"Sr1": "O2 2.43, O9 2.43, O12 2.43, O5 2.43, C10 2.77, C3 2.77"}, "bader_charges_e": {"Sr1": 1.7, "O2": -1.31, "O5": -1.3, "O9": -1.3, "O12": -1.3}, "homo_lumo_gap_eV": {"r²SCAN+rVV10": 5.52, "HSE06-D3(BJ)": 6.18}, "positions_Å": "Sr1 9.56 9.43 10.07; O2 8.31 11.42 9.47; C3 7.97 10.91 8.36; C4 7.08 11.72 7.45; O5 8.32 9.75 8.00; H6 6.06 11.64 7.81; H7 7.36 12.77 7.48; H8 7.12 11.33 6.43; O9 11.72 8.71 10.92; C10 11.17 7.95 11.77; C11 12.05 7.13 12.68; O12 9.91 7.84 11.88; H13 12.34 6.23 12.14; H14 12.95 7.68 12.93; H15 11.51 6.83 13.57"}, {"state": "SrF₂", "formula": "SrF₂", "bonded_neighbours_Å": {"Sr1": "F3 2.11, F2 2.11"}, "bader_charges_e": {"Sr1": 1.68, "F3": -0.84}}]}, "run_times": ["r²SCAN+rVV10 relaxation in our DFT code, with the learned potential PET-MAD choosing the steps, 15 runs (78 to 93 atoms): 25 to 108 s each on 16 vCPUs (AMD EPYC, AMD EPYC 9755, Intel Xeon).", "r²SCAN+rVV10 single point in our DFT code, with a search for lower electronic states, 15 runs (78 to 93 atoms): 33 to 187 s each on 16 vCPUs (AMD EPYC, Intel Xeon, Intel Xeon Platinum 8375C).", "search for low forms with the learned potential PET-MAD and D3(BJ), 7 runs (78 to 93 atoms): 1,133 to 3,276 s each on 16 vCPUs (AMD EPYC, Intel Xeon).", "search for low forms with the learned potential PET-MAD and D3(BJ) (81 atoms): 1,567 s on 32 vCPUs (AMD EPYC).", "rev-vdW-DF2 single point in our DFT code, with a search for lower electronic states, 5 runs (78 to 93 atoms): 29 to 84 s each on 16 vCPUs (AMD EPYC, Intel Xeon).", "RPBE single point in our DFT code, with a search for lower electronic states, 5 runs (78 to 93 atoms): 20 to 49 s each on 16 vCPUs (AMD EPYC, Intel Xeon).", "HSE06-D3(BJ) single point in our DFT code, with a search for lower electronic states, 3 runs (78 to 81 atoms): 13 to 14 s each on one H200.", "ωB97M-V single point in our DFT code, with a search for lower electronic states, 2 runs (78 to 81 atoms): 20 to 23 s each on one H200.", "HSE06-D3(BJ) single point in our DFT code, with a search for lower electronic states, 2 runs (87 to 93 atoms): 18 to 19 s each on one H100.", "ωB97M-V single point in our DFT code, with a search for lower electronic states, 3 runs (78 to 93 atoms): 22 to 43 s each on one H100.", "search for a molecule's low forms with the learned potential OrbMol-v2, 4 runs (2 to 15 atoms): 8 to 39 s each on 8 vCPUs (AMD EPYC, Intel Xeon).", "r²SCAN+rVV10 relaxation of a molecule in our DFT code, with the learned potential OrbMol-v2 choosing the steps, 4 runs (2 to 15 atoms): 12 to 28 s each on 16 vCPUs (AMD EPYC).", "r²SCAN+rVV10 single point of a molecule in our DFT code, with a search for lower electronic states, 3 runs (2 to 8 atoms): 29 to 40 s each on 8 vCPUs (AMD EPYC).", "rev-vdW-DF2 single point of a molecule in our DFT code, with a search for lower electronic states, 3 runs (2 to 8 atoms): 18 to 26 s each on 8 vCPUs (AMD EPYC).", "RPBE single point of a molecule in our DFT code, with a search for lower electronic states, 3 runs (2 to 8 atoms): 9 to 12 s each on 8 vCPUs (AMD EPYC).", "HSE06-D3(BJ) single point of a molecule in our DFT code, with a search for lower electronic states, 3 runs (2 to 8 atoms): 19 to 28 s each on 8 vCPUs (AMD EPYC).", "ωB97M-V single point of a molecule in our DFT code, with a search for lower electronic states, 3 runs (2 to 8 atoms): 66 to 117 s each on 8 vCPUs (AMD EPYC).", "r²SCAN+rVV10 single point of a molecule in our DFT code, with a search for lower electronic states (15 atoms): 84 s on 16 vCPUs (Intel Xeon 6975P-C).", "rev-vdW-DF2 single point of a molecule in our DFT code, with a search for lower electronic states (15 atoms): 39 s on 16 vCPUs (AMD EPYC).", "RPBE single point of a molecule in our DFT code, with a search for lower electronic states (15 atoms): 31 s on 16 vCPUs (Intel Xeon 6975P-C).", "HSE06-D3(BJ) single point of a molecule in our DFT code, with a search for lower electronic states (15 atoms): 14 s on one H100.", "ωB97M-V single point of a molecule in our DFT code, with a search for lower electronic states (15 atoms): 36 s on one H100.", "r²SCAN+rVV10 single point of the bulk crystal in our DFT code, with a search for lower electronic states (3 atoms): 4 s on 16 vCPUs (AMD EPYC).", "rev-vdW-DF2 single point of the bulk crystal in our DFT code, with a search for lower electronic states (3 atoms): 4 s on 16 vCPUs (AMD EPYC).", "RPBE single point of the bulk crystal in our DFT code, with a search for lower electronic states (3 atoms): 3 s on 16 vCPUs (AMD EPYC).", "HSE06-D3(BJ) single point of the bulk crystal in our DFT code, with a search for lower electronic states (3 atoms): 30 s on 16 vCPUs (AMD EPYC).", "ωB97M-V single point of the bulk crystal in our DFT code, with a search for lower electronic states (3 atoms): 18 s on one H200."]}